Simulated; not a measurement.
{"formula": "Tl2YNpCl8", "space_group": "P2/m", "property": "relaxed structure and formation energy", "method": {"name": "r²SCAN+rVV10", "program": "dft", "known_error": "On compounds of Pa to Cm in our tests, with or without rVV10, it missed over 50 measured formation enthalpies by 0.07 to 0.08 eV per atom and 147 volumes by 2.2% on average."}, "notes": ["A learned potential took the relaxation's first steps, and DFT finished it. No distortion of lower symmetry was looked for, except any that an order of spins or orbitals brings, so the crystal may be unstable against one.", "The hull is built from a list of measured and predicted phases of these elements, in the same method. Most of those were relaxed by a learned potential and then loosely by DFT, which in a few left the potential's cell as it was.", "In our tests the cohesive energies of 22 transition metals missed by 0.4 eV per atom on average, and a compound carries its elements' errors in proportion.", "In our tests the cohesive energies of Th to Cm missed by up to 1 eV per atom.", "Without spin–orbit coupling, which lowers free atoms of Tl, Pb, Bi and Po, the cohesive energy is too high.", "A label such as Cl1 counts that element's sites, in the structure's order.", "Our list of phases has no other structure of this formula, so none was compared.", "A partly filled 5f shell has several states in r²SCAN, and a calculation can end in one that is up to 0.1 eV per atom above the lowest, with another gap and another ranking of the magnetic orders.", "The moments on neptunium are the spins alone, without the orbital moment, which opposes the spin and is usually as large or larger. The real moments on neptunium, and their order, may be quite different, or they may vanish.", "Neptunium has no stable isotope, so this crystal is radioactive.", "r²SCAN+rVV10 can choose the wrong magnetic order, or give one to a crystal that really has none."], "caution": "Some of these results are doubtful; see the notes after them.", "values": {"formation_energy_eV_per_atom": -2.07, "energy_above_hull_meV_per_atom": 115, "cohesive_energy_eV_per_atom": 4.11, "band_gap_eV": 1.81, "gap_is_direct": false, "least_direct_gap_eV": 1.87, "density_g_per_cm3": 4.4, "volume_Å3_per_atom": 31.99, "magnetic_order": "ferromagnetic", "kind_of_order_is_decided_in_this_method": false, "net_moment_μB_per_formula_unit": 4.0, "dimensions_of_bonding": 3, "is_polar": false, "nearest_neighbours_Å": {"Y–Cl": 2.58, "Np–Cl": 2.69, "Tl–Cl": 3.12}, "neighbours": {"Tl": "6 Cl (2 at 3.12, 2 at 3.13 and 2 at 3.23 Å) [TlCl₆ octahedron, angles 79 to 101°]", "Y": "6 Cl (2 at 2.58 and 4 at 2.68 Å) [YCl₆ octahedron, angles 83 to 97°]", "Np": "6 Cl (2 at 2.69 and 4 at 2.78 Å) [NpCl₆ octahedron, angles 79 to 101°]", "Cl1": "1 Y at 2.58 Å and 2 Tl at 3.13 Å", "Cl2": "1 Np at 2.69 Å and 2 Tl at 3.12 Å", "Cl3": "1 Y at 2.68 Å, 1 Np at 2.78 Å and 1 Tl at 3.23 Å"}, "lowest_mixture_of_other_formulas": [{"formula": "Tl2YCl5", "space_group": "Pnma", "share_of_atoms": 0.667, "formation_energy_eV_per_atom": -2.012, "structure_is_from": "Alexandria"}, {"formula": "NpCl3", "space_group": "P6_3/m", "share_of_atoms": 0.333, "formation_energy_eV_per_atom": -2.533, "structure_is_from": "the Materials Project"}], "energy_above_that_mixture_meV_per_atom": 115}, "structure": {"cell": {"a": 6.066, "b": 8.303, "c": 7.623, "beta": 89.01}, "sites": [["Tl", "2i", 0, 0.2429, 0], ["Y", "1g", 0.5, 0, 0.5], ["Np", "1h", 0.5, 0.5, 0.5], ["Cl", "2m", 0.2942, 0, 0.2065], ["Cl", "2n", 0.2777, 0.5, 0.1971], ["Cl", "4o", 0.2484, 0.242, 0.6224]], "relaxed_in": "r²SCAN+rVV10", "before_relaxation": {"source": "a calculated one from the Alexandria database", "space_group": "P2/m", "cell": {"a": 6.837, "b": 8.449, "c": 7.323, "beta": 92.23}, "sites": [["Tl", "2i", 0, 0.245, 0], ["Y", "1g", 0.5, 0, 0.5], ["Np", "1h", 0.5, 0.5, 0.5], ["Cl", "2m", 0.2841, 0, 0.1997], ["Cl", "2n", 0.275, 0.5, 0.1926], ["Cl", "4o", 0.2862, 0.2433, 0.6296]]}}, "notes_on_the_results": {"notes": ["The lowest orders that were compared lie within 1 meV per magnetic atom of each other, so in this method the crystal would order only below about 10 K, if at all, unless other pairs of spins couple more strongly.", "Through its 6 Cl, Tl shares edges with 2 Tl, and corners with 4 Y and 4 Np. Through its 6 Cl, Y shares edges with 2 Np, and corners with 8 Tl. Through its 6 Cl, Np shares edges with 2 Y, and corners with 8 Tl.", "The formation energy is relative to hcp Tl, hcp Y (ferromagnetic in r²SCAN+rVV10, unlike the real metal; the moments lower that metal by about 40 meV per Y atom), α-Np and Cl₂ molecules.", "The magnetic order is undecided, since the lowest states are too close to rank with confidence.", "The gap depends on the order: in r²SCAN+rVV10 and on the same k-points, another state, with opposed spins and no net moment, has a gap that is 0.07 eV wider.", "The band gap is indirect, from the zone-boundary point k = (0, 0, 0.5) to the zone-boundary point k = (0.5, 0.5, 0). Both edges of the gap belong to the majority spin. The least direct gap within one spin lies at the zone-boundary point k = (0.5, 0.5, 0). r²SCAN puts the filled 5f levels of neptunium too high and the empty ones too low, so the real gap may be much wider than r²SCAN's, as it was by 1.5 to 2 eV in our tests of three dioxides. The calculation leaves out spin–orbit coupling, which may narrow its gap. In our tests on 202 insulators with thallium, it took 0.15 eV off the gap in the median, and up to 1.0. Here k is in the reciprocal axes of the conventional cell.", "Its bands and formation energy have no values with spin–orbit coupling, since the further runs for that didn't find the crystal's gap again, even without the coupling. In r²SCAN+rVV10 their gaps are 1.21 eV with it and 1.28 eV without it, on their own k-mesh."]}, "run_times": {"relaxation_and_ground_state": ["The learned potential PET-OMat, first guess at the structure, which DFT may not use (12 atoms): 7 s on 4 vCPUs (AMD EPYC).", "r²SCAN+rVV10 single point, 3 runs (12 atoms, spin-polarised): from 58 s (16 k-points, light settings) to 83 s (24 k-points) on 4 vCPUs (Intel Xeon), summing to 3.4 min.", "r²SCAN+rVV10 single point, 13 runs (spin-polarised, light settings): from 24 s (24 atoms, 8 k-points) to 92 s (24 atoms, 24 k-points) on 16 vCPUs, summing to 7.9 min.", "r²SCAN+rVV10 relaxation, 5 runs (spin-polarised): from 1.9 min (12 atoms, 120 k-points, 4 steps) to 4.6 min (12 atoms, 24 k-points, 17 steps) on 16 vCPUs (Intel Xeon), summing to 15 min.", "r²SCAN+rVV10 single point with band energies, 3 runs (12 atoms, spin-polarised): from 33 s (16 k-points, bands at 14 k-points) to 93 s (120 k-points, bands at 34 k-points) on 16 vCPUs (Intel Xeon), summing to 3.5 min.", "r²SCAN+rVV10+SOC single point with band energies, 2 runs (12 atoms, 16 k-points): 3.4 min (bands at 14 k-points) and 25 min (with a search for the band edges over many further k-points) on 16 vCPUs (Intel Xeon).", "Together these used 15 vCPU-hours."]}}